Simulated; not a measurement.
{"formula": "RbBe2ScCl8", "space_group": "R-3", "property": "relaxed structure and formation energy", "method": {"name": "r²SCAN+rVV10", "program": "dft"}, "notes": ["The hull is built from a list of measured and predicted phases of these elements, in the same method. Most of those were relaxed by a learned potential and then loosely by DFT, which in a few left the potential's cell as it was.", "In our tests the cohesive energies of 22 transition metals missed by 0.4 eV per atom on average, and a compound carries its elements' errors in proportion.", "A label such as Cl1 counts that element's sites, in the structure's order.", "The formation energy is relative to bcc Rb, hcp Be, hcp Sc (ferromagnetic in r²SCAN+rVV10, unlike the real metal; the moments lower that metal by about 40 meV per Sc atom) and Cl₂ molecules.", "Our list of phases has no other structure of this formula, so none was compared.", "The gap of a halide in r²SCAN+rVV10 is typically 25 to 35% too narrow, by our tests."], "values": {"formation_energy_eV_per_atom": -2.073, "energy_above_hull_meV_per_atom": 31, "cohesive_energy_eV_per_atom": 4.02, "band_gap_eV": 3.28, "gap_is_direct": false, "least_direct_gap_eV": 3.32, "density_g_per_cm3": 2.59, "volume_Å3_per_atom": 23.08, "magnetic_order": "none", "dimensions_of_bonding": 3, "is_polar": false, "nearest_neighbours_Å": {"Be–Cl": 1.93, "Sc–Cl": 2.49, "Rb–Cl": 3.49}, "neighbours": {"Rb": "12 Cl (6 at 3.49 and 6 at 3.60 Å) [RbCl₁₂ cuboctahedron]", "Be": "4 Cl (1 at 1.93 and 3 at 2.07 Å) [BeCl₄ tetrahedron]", "Sc": "6 Cl at 2.49 Å [ScCl₆ octahedron]", "Cl1": "1 Be at 1.93 Å and 3 Rb at 3.49 Å", "Cl2": "1 Be at 2.07 Å, 1 Sc at 2.49 Å and 1 Rb at 3.60 Å"}, "lowest_mixture_of_other_formulas": [{"formula": "RbBeCl3", "space_group": "C2/m", "share_of_atoms": 0.417, "formation_energy_eV_per_atom": -2.015, "structure_is_from": "OQMD"}, {"formula": "ScCl3", "space_group": "R-3", "share_of_atoms": 0.333, "formation_energy_eV_per_atom": -2.51, "structure_is_from": "the Materials Project"}, {"formula": "BeCl2", "space_group": "I4_1/acd", "share_of_atoms": 0.25, "formation_energy_eV_per_atom": -1.707, "structure_is_from": "the Materials Project"}], "energy_above_that_mixture_meV_per_atom": 31}, "structure": {"cell": {"a": 6.022, "c": 26.455}, "sites": [["Rb", "3a", 0, 0, 0], ["Be", "6c", 0, 0, 0.2487], ["Sc", "3b", 0, 0, 0.5], ["Cl", "6c", 0, 0, 0.3216], ["Cl", "18f", 0.009, 0.3461, 0.8884]], "relaxed_in": "r²SCAN+rVV10", "before_relaxation": {"source": "a calculated one from the Alexandria database", "space_group": "R-3", "cell": {"a": 6.112, "c": 29.532}, "sites": [["Rb", "3a", 0, 0, 0], ["Be", "6c", 0, 0, 0.2406], ["Sc", "3b", 0, 0, 0.5], ["Cl", "6c", 0, 0, 0.3068], ["Cl", "18f", 0.0085, 0.3544, 0.8836]]}}, "notes_on_the_results": {"notes": ["DFT reaches this structure both by itself and after a learned potential has taken the relaxation's first steps. No distortion of lower symmetry was looked for, except any that an order of spins or orbitals brings, so the crystal may be unstable against one.", "Through its 4 Cl, Be shares corners with 3 Sc. Through its 6 Cl, Sc shares corners with 6 Be. That count leaves out Rb.", "No moments survive from a start with parallel spins.", "The band gap is indirect, from a point near k = (0.33, 0.35, 0.2) to the zone-boundary point k = (0, 0.5, 1). The least direct gap lies at a point near k = (0.65, −0.39, 0.73). Here k is in the reciprocal axes of the conventional cell."], "on_the_method": {"known_error": "On compounds with a large volume per atom in our tests, it missed measured formation enthalpies by 0.06 eV per atom and volumes by 1.7% on average. Its competing phases and elements may have used any of our builds. Put on one zero, their energies agreed within 0.13 meV per atom in nine of ten, but about one magnetic run in fifty ended in another state."}}, "run_times": {"relaxation_and_ground_state": ["The learned potential PET-MAD, first guess at the structure, which DFT may not use (12 atoms): 11 s on 4 vCPUs (Intel Xeon).", "r²SCAN+rVV10 single point, 2 runs (12 atoms, 32 k-points, spin-polarised): 17 to 18 s each on 4 vCPUs (Intel Xeon).", "r²SCAN+rVV10 single point (12 atoms, 196 k-points): 7 s on 16 vCPUs (Intel Xeon).", "r²SCAN+rVV10 relaxation, 3 runs (12 atoms): from 8 s (25 k-points, 2 steps) to 21 s (32 k-points, 7 steps) on 4 vCPUs (Intel Xeon), summing to 49 s.", "r²SCAN+rVV10 single point with band energies, 2 runs (12 atoms, 32 k-points, bands at 52 k-points): 8 s each on 16 vCPUs (Intel Xeon).", "r²SCAN+rVV10 single point with band energies (12 atoms, 32 k-points, bands at 30 k-points): 12 s on 4 vCPUs (Intel Xeon).", "Together these used 13 vCPU-minutes."]}}